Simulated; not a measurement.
{"formula": "BN", "space_group": "P6_3/mmc", "property": "a dopant's or impurity's charge states, levels and formation energy", "of": {"defect": "Ta on B's site"}, "series": ["Guests on B's site in BN (P6_3/mmc)", "Ta on B's site in different crystals"], "results": {"r²SCAN+rVV10": {"method": {"name": "r²SCAN+rVV10 supercell at one k-point, searched from several starting structures in PBEsol, corrected for its size, and set against HSE06's band edges, with the energies of the states that are stable or nearly so from a larger supercell of 200 atoms", "program": "VASP 6.6.1 for the supercells and the alignment of the band edges, and our DFT code for the host's permittivities, gap in HSE06 and competing phases, with our own scripts for the search, the relaxations and the size correction", "known_error": "As it's run here, against 33 measured levels of 4d and 5d metals on a site (21 in Si or Ge), this method was 0.18 eV off on average, or 14% of the gap (35% at worst), and mostly too high, where guessing mid-gap is 26% off. Any that it didn't find in the gap (5) count as at its edge. That passed our mark. The tests of the method as it's run here weren't blind: the calculation, and our rules for which values count, were refined after results on those cases had been seen, though nothing was fitted to them. Formation energies were checked only for 8 interstitial 3d metals in Si, and were 0.43 eV (16%) from measured ones on average, and mostly too low.", "formation_energies": "They are VASP's, all lowered by 0.10 eV, which is our DFT code's difference from it on single points at a charge of +1, each with its own elements. That is because VASP's PAW files here are lighter."}, "values": {"host_band_gap_in_HSE06_eV": 5.51, "stable_charges": [2, 1, 0, -1, -2], "transition_levels": [{"charges": "+2/+1", "above_valence_band_eV": 2.02, "below_conduction_band_eV": 3.49}, {"charges": "+1/0", "above_valence_band_eV": 3.07, "below_conduction_band_eV": 2.44}, {"charges": "0/-1", "above_valence_band_eV": 4.45, "below_conduction_band_eV": 1.07}, {"charges": "-1/-2", "above_valence_band_eV": 5.23, "below_conduction_band_eV": 0.28}], "formation_energy_with_fermi_level_at_valence_band_top_eV": {"+2": 1.1, "+1": 3.12, "0": 6.2, "-1": 10.64, "-2": 15.87, "-3": 22.38}, "formation_energy_with_fermi_level_in_mid_gap_eV": 5.88, "growth_for_these_energies": {"favours_the_defect": "most", "chemical_potentials_from_elements_at_0_K_eV": {"Ta": -0.92, "B": -0.88}, "in_equilibrium_with": ["solid TaN from the Materials Project"]}, "unpaired_electrons": {"+2": 0, "+1": 1, "0": 2, "-1": 1, "-2": 0}}, "bader_charges": {"method": "Bader's partition of r²SCAN+rVV10's density in our DFT code, on VASP's structures and spins, in units of e. They are usually much smaller than formal charges.", "by_the_cell's_charge": {"+2": {"guest": 2.54, "atom_that_it_replaces": 2.31, "nearest_neighbours": [{"element": "N", "count": 4, "mean_charge": -2.02, "in_the_perfect_crystal": -2.31}]}, "+1": {"guest": 2.23, "atom_that_it_replaces": 2.31, "nearest_neighbours": [{"element": "N", "count": 4, "mean_charge": -2.09, "in_the_perfect_crystal": -2.31}]}, "0": {"guest": 2.0, "atom_that_it_replaces": 2.31, "nearest_neighbours": [{"element": "N", "count": 4, "mean_charge": -2.15, "in_the_perfect_crystal": -2.31}]}, "−1": {"guest": 1.89, "atom_that_it_replaces": 2.31, "nearest_neighbours": [{"element": "B", "count": 1, "mean_charge": 1.78, "in_the_perfect_crystal": 2.31}, {"element": "N", "count": 4, "mean_charge": -2.16, "in_the_perfect_crystal": -2.31}]}, "−2": {"guest": 1.76, "atom_that_it_replaces": 2.31, "nearest_neighbours": [{"element": "B", "count": 3, "mean_charge": 1.86, "in_the_perfect_crystal": 2.31}, {"element": "N", "count": 4, "mean_charge": -2.16, "in_the_perfect_crystal": -2.31}]}}}, "second_code": {"method": "Our DFT code repeated the stable states in r²SCAN+rVV10 as single points on VASP's structures and spins, with its own PAW files and its own energies of the elements. It then searched each for a lower electronic state, with the spin free and the atoms held. The structures, the band edges, any change in a larger supercell and any hydrogen-like estimate are taken from the first calculation, so those aren't checked.", "levels_above_valence_band": {"(+2/+1)": {"VASP_eV": 2.02, "dft_eV": 2.04, "difference_as_percent_of_the_gap": 0.4}, "(+1/0)": {"VASP_eV": 3.07, "dft_eV": 3.07, "difference_as_percent_of_the_gap": -0.1}, "(0/−1)": {"VASP_eV": 4.45, "dft_eV": 4.43, "difference_as_percent_of_the_gap": -0.3}, "(−1/−2)": {"VASP_eV": 5.23, "dft_eV": 5.18, "difference_as_percent_of_the_gap": -1.0}}, "formation_energy_from_the_elements_in_mid_gap": {"VASP_eV": 5.94, "dft_eV": 5.84, "difference_as_percent": -1.8}, "search_by_charge": {"+2": "It found no state more than 0.05 eV lower.", "+1": "It found no state more than 0.05 eV lower.", "0": "It found no state more than 0.05 eV lower.", "−1": "It found no state more than 0.05 eV lower.", "−2": "It found no state more than 0.05 eV lower."}}, "g0w0": {"method": "Our DFT code ran G₀W₀ from r²SCAN, without spin–orbit coupling, on the host's own cell, with a k-mesh of 6×6×2, and on the defect's closed shells, with the supercell's 96 sites and one k-point. A closed shell's quasiparticle gives the level with the atoms held, and our own code corrects that for the cell's size, taking its charge as a point. VASP's energy of the relaxation that follows is added where an electron leaves, and subtracted where one arrives. A level that takes several electrons at once is the mean of its steps. These levels weren't converged in the cell's size or checked against measurements, and a d or f level can depend strongly on the functional from which G₀W₀ starts.", "host's_gap_eV": 6.34, "levels": {"(+2/+1)": {"r²SCAN+rVV10's_level_as_percent_of_HSE06's_gap": 37, "G₀W₀'s_level_above_its_valence_band_eV": 2.25, "as_percent_of_its_gap": 35, "steps": [{"from_charge": 2, "to_charge": 1, "G₀W₀'s_level_with_the_atoms_held_eV": 2.68, "r²SCAN+rVV10's_relaxation_energy_eV": 0.46, "change_in_a_larger_supercell_eV": 0.03}]}, "(−1/−2)": {"r²SCAN+rVV10's_level_as_percent_of_HSE06's_gap": 95, "G₀W₀'s_level_above_its_valence_band_eV": 5.77, "as_percent_of_its_gap": 91, "steps": [{"from_charge": -2, "to_charge": -1, "G₀W₀'s_level_with_the_atoms_held_eV": 5.35, "r²SCAN+rVV10's_relaxation_energy_eV": 0.48, "change_in_a_larger_supercell_eV": -0.06}]}}}}, "HSE06": {"method": {"name": "HSE06 supercell at one k-point, with the atoms relaxed from where r²SCAN+rVV10 left them after a search in PBEsol, and corrected for its size, with r²SCAN+rVV10's changes of energy in a larger supercell of 200 atoms", "program": "Our DFT code, after the semilocal runs in VASP 6.6.1, with our own scripts for the search, the relaxations and the size correction", "known_error": "As it's run here, against 33 measured levels of 4d and 5d metals on a site (21 in Si or Ge), this method was 0.12 eV off on average, or 10% of the gap (32% at worst), and mostly too high, where guessing mid-gap is 26% off. Any that it didn't find in the gap (6) count as at its edge. That passed our mark. The tests of the method as it's run here weren't blind: the calculation, and our rules for which values count, were refined after results on those cases had been seen, though nothing was fitted to them."}, "values": {"host_band_gap_eV": 5.51, "stable_charges": [2, 1, 0, -1, -2], "transition_levels": [{"charges": "+2/+1", "above_valence_band_eV": 1.98, "below_conduction_band_eV": 3.54}, {"charges": "+1/0", "above_valence_band_eV": 3.11, "below_conduction_band_eV": 2.41}, {"charges": "0/-1", "above_valence_band_eV": 4.41, "below_conduction_band_eV": 1.1}, {"charges": "-1/-2", "above_valence_band_eV": 5.17, "below_conduction_band_eV": 0.34}], "capture_of_a_carrier": {"charge_before": 0, "captures": "hole", "zero_phonon_line_eV": 3.11, "relaxation_energy_eV": 0.52, "mean_phonon_energy_meV": 112, "huang_rhys_factor": 4.6, "classical_barrier_to_nonradiative_capture_eV": 3.19, "emission_peak_if_radiative_eV": 2.58, "emission_width_at_300_K_eV": 0.58}}}, "DD-RSH-CAM": {"method": {"name": "DD-RSH-CAM supercell at one k-point, with the atoms relaxed from where r²SCAN+rVV10 left them after a search in PBEsol, and corrected for its size, with r²SCAN+rVV10's changes of energy in a larger supercell of 200 atoms", "program": "Our DFT code, after the semilocal runs in VASP 6.6.1, with our own scripts for the search, the relaxations and the size correction", "known_error": "As it's run here, against 31 measured levels of 4d and 5d metals on a site (21 in Si or Ge), this method was 0.17 eV off on average, or 13% of the gap (32% at worst), and mostly too high, where guessing mid-gap is 25% off. Any that it didn't find in the gap (6) count as at its edge. That passed our mark. It gave no value for 2 more. The tests of the method as it's run here weren't blind: the calculation, and our rules for which values count, were refined after results on those cases had been seen, though nothing was fitted to them."}, "values": {"host_band_gap_eV": 6.73, "stable_charges": [2, 1, 0, -1, -2], "transition_levels": [{"charges": "+2/+1", "above_valence_band_eV": 2.58, "below_conduction_band_eV": 4.15}, {"charges": "+1/0", "above_valence_band_eV": 3.8, "below_conduction_band_eV": 2.93}, {"charges": "0/-1", "above_valence_band_eV": 5.22, "below_conduction_band_eV": 1.51}, {"charges": "-1/-2", "above_valence_band_eV": 5.98, "below_conduction_band_eV": 0.75}], "capture_of_a_carrier": {"charge_before": 0, "captures": "hole", "zero_phonon_line_eV": 3.8, "relaxation_energy_eV": 0.52, "mean_phonon_energy_meV": 118, "huang_rhys_factor": 4.4, "classical_barrier_to_nonradiative_capture_eV": 5.17, "emission_peak_if_radiative_eV": 3.28, "emission_width_at_300_K_eV": 0.59}}}}, "formation_energy_from_the_elements_in_mid_gap": {"about": "The guest comes from its element at 0 K, and any atom that it replaces returns to its own, so no compound limits their chemical potentials. The Fermi level is in the middle of HSE06's gap, and each method has its own lowest charge there. The elements have r²SCAN's structures and magnetic orders in each method, but for weak moments and moves worth under 0.05 eV, and any change that r²SCAN found in a larger supercell is added in each. Unless it's noted otherwise, the r²SCAN and rev-vdW-DF2 values are VASP's, shifted by our DFT code's difference from it on single points in r²SCAN. The HSE06 value comes from the same code and supercells as its levels, with no dispersion forces. The rev-vdW-DF2 value comes from single points in VASP on r²SCAN's structures and spins, at each charge within 0.5 eV of the lowest in r²SCAN. HSE06's and rev-vdW-DF2's formation energies haven't been checked against measurements. HSE06's value rests on elemental Ta, and a hybrid is poorly suited to a metal with partly filled d bands.", "r²SCAN+rVV10": {"program": "VASP, shifted towards our DFT code", "charge": 1, "energy_eV": 5.84}, "HSE06": {"program": "our DFT code", "charge": 1, "energy_eV": 6.02, "by_charge_with_fermi_level_at_valence_band_top_eV": {"+2": 1.29, "+1": 3.26, "0": 6.37, "−1": 10.78, "−2": 15.95}}, "rev-vdW-DF2": {"program": "VASP, shifted towards our DFT code", "charge": 1, "energy_eV": 6.04}, "agreement": {"on_the_sign": "they agree", "spread_eV": 0.2, "spread_as_percent_of_the_mean_size": 3}}, "explaining_quantities": {"about": "These are for the first supercell, and the charges that came out stable, except those whose energy is only an estimate. Each functional relaxes from the last one's structure, and stops once it's predicted to gain under 8 meV more (16 in r²SCAN, after its first step), so distances may be a few hundredths of an Å off its own minimum, or still the last one's. One k-point can split bonds that should be equal, by as much as 6% for a soft centre in a narrow gap, and so a splitting of that size doesn't show a real distortion. A guest's move off its site may be false too. Orbitals are Kohn–Sham ones at the supercell's one k-point, which misses the band edges, and count from that functional's own valence-band top with no correction for the cell's charge, so they aren't transition levels. The nearest atoms needn't all be bonded.", "host_band_edges_on_r²SCAN+rVV10's_structure_with_the_mean_potentials_aligned": {"r²SCAN+rVV10": {"valence_band_top_eV": 0.0, "conduction_band_bottom_eV": 4.76}, "HSE06": {"valence_band_top_eV": -0.55, "conduction_band_bottom_eV": 4.96}}, "host_static_permittivity_in_r²SCAN_principal_values": [3.2, 6.3, 6.3], "r²SCAN+rVV10": {"moments_and_shares": "within VASP's atomic spheres", "nearest_atoms_of_the_replaced_atom_Å": {"N": [1.44, 1.44, 1.44]}, "by_charge": {"+2": {"nearest_atoms_Å": {"N": [1.87, 1.87, 1.87, 2.24]}, "guest_off_its_site_Å": 1.1, "largest_move_of_a_host_atom_Å": 0.2, "the_cell's_moment_μB": 0, "highest_filled_orbital": {"eV": -0.19, "percent_on_the_guest": 1}, "lowest_empty_orbital": {"eV": 2.53, "percent_on_the_guest": 72}}, "+1": {"nearest_atoms_Å": {"N": [1.91, 1.92, 1.93, 2.27]}, "guest_off_its_site_Å": 1.22, "largest_move_of_a_host_atom_Å": 0.28, "the_cell's_moment_μB": 1, "moment_on_the_guest_μB": 0.6, "highest_filled_orbital": {"eV": 2.4, "percent_on_the_guest": 67}, "lowest_empty_orbital": {"eV": 3.03, "percent_on_the_guest": 68}}, "0": {"nearest_atoms_Å": {"N": [1.96, 1.96, 1.97, 2.28]}, "guest_off_its_site_Å": 1.32, "largest_move_of_a_host_atom_Å": 0.34, "the_cell's_moment_μB": 2, "moment_on_the_guest_μB": 0.98, "highest_filled_orbital": {"eV": 2.63, "percent_on_the_guest": 60}, "lowest_empty_orbital": {"eV": 4.04, "percent_on_the_guest": 54}}, "-1": {"nearest_atoms_Å": {"N": [1.97, 1.97, 2.01, 2.26], "B": [2.3]}, "guest_off_its_site_Å": 1.4, "largest_move_of_a_host_atom_Å": 0.4, "the_cell's_moment_μB": 1, "moment_on_the_guest_μB": 0.47, "highest_filled_orbital": {"eV": 3.18, "percent_on_the_guest": 48}, "lowest_empty_orbital": {"eV": 4.08, "percent_on_the_guest": 52}}, "-2": {"nearest_atoms_Å": {"N": [2.01, 2.01, 2.03, 2.24], "B": [2.31, 2.35, 2.35]}, "guest_off_its_site_Å": 1.45, "largest_move_of_a_host_atom_Å": 0.42, "the_cell's_moment_μB": 0, "highest_filled_orbital": {"eV": 3.46, "percent_on_the_guest": 49}, "lowest_empty_orbital": {"eV": 4.88, "percent_on_the_guest": 38}}}}, "HSE06": {"moments_and_shares": "Hirshfeld's and Voronoi's, in our DFT code", "nearest_atoms_of_the_replaced_atom_Å": {"N": [1.44, 1.44, 1.44]}, "by_charge": {"+2": {"nearest_atoms_Å": {"N": [1.86, 1.86, 1.86, 2.22]}, "guest_off_its_site_Å": 1.08, "largest_move_of_a_host_atom_Å": 0.21, "the_cell's_moment_μB": 0, "highest_filled_orbital": {"eV": -0.19, "percent_on_the_guest": 0}, "lowest_empty_orbital": {"eV": 3.43, "percent_on_the_guest": 50}}, "+1": {"nearest_atoms_Å": {"N": [1.9, 1.9, 1.93, 2.25]}, "guest_off_its_site_Å": 1.15, "largest_move_of_a_host_atom_Å": 0.21, "the_cell's_moment_μB": 1, "moment_on_the_guest_μB": 0.63, "highest_filled_orbital": {"eV": 2.52, "percent_on_the_guest": 50}, "lowest_empty_orbital": {"eV": 3.97, "percent_on_the_guest": 46}}, "0": {"nearest_atoms_Å": {"N": [1.95, 1.95, 1.95, 2.24]}, "guest_off_its_site_Å": 1.27, "largest_move_of_a_host_atom_Å": 0.25, "the_cell's_moment_μB": 2, "moment_on_the_guest_μB": 1.08, "highest_filled_orbital": {"eV": 2.9, "percent_on_the_guest": 43}, "lowest_empty_orbital": {"eV": 4.89, "percent_on_the_guest": 28}}, "-1": {"nearest_atoms_Å": {"N": [1.96, 1.97, 2.01, 2.23], "B": [2.27]}, "guest_off_its_site_Å": 1.32, "largest_move_of_a_host_atom_Å": 0.29, "the_cell's_moment_μB": 1, "moment_on_the_guest_μB": 0.53, "highest_filled_orbital": {"eV": 3.31, "percent_on_the_guest": 29}, "lowest_empty_orbital": {"eV": 4.9, "percent_on_the_guest": 28}}, "-2": {"nearest_atoms_Å": {"N": [2.01, 2.01, 2.03, 2.24], "B": [2.3, 2.34, 2.35]}, "guest_off_its_site_Å": 1.42, "largest_move_of_a_host_atom_Å": 0.39, "the_cell's_moment_μB": 0, "highest_filled_orbital": {"eV": 3.61, "percent_on_the_guest": 31}, "lowest_empty_orbital": {"eV": 5.71, "percent_on_the_guest": 20}}}}, "DD-RSH-CAM": {"moments_and_shares": "Hirshfeld's and Voronoi's, in our DFT code", "nearest_atoms_of_the_replaced_atom_Å": {"N": [1.44, 1.44, 1.44]}, "by_charge": {"+2": {"nearest_atoms_Å": {"N": [1.85, 1.85, 1.85, 2.21]}, "guest_off_its_site_Å": 1.02, "largest_move_of_a_host_atom_Å": 0.2, "the_cell's_moment_μB": 0, "highest_filled_orbital": {"eV": -0.19, "percent_on_the_guest": 0}, "lowest_empty_orbital": {"eV": 4.67, "percent_on_the_guest": 49}}, "+1": {"nearest_atoms_Å": {"N": [1.9, 1.9, 1.92, 2.23]}, "guest_off_its_site_Å": 1.12, "largest_move_of_a_host_atom_Å": 0.21, "the_cell's_moment_μB": 1, "moment_on_the_guest_μB": 0.67, "highest_filled_orbital": {"eV": 2.54, "percent_on_the_guest": 52}, "lowest_empty_orbital": {"eV": 5.2, "percent_on_the_guest": 44}}, "0": {"nearest_atoms_Å": {"N": [1.95, 1.95, 1.95, 2.24]}, "guest_off_its_site_Å": 1.23, "largest_move_of_a_host_atom_Å": 0.21, "the_cell's_moment_μB": 2, "moment_on_the_guest_μB": 1.16, "highest_filled_orbital": {"eV": 3.07, "percent_on_the_guest": 46}, "lowest_empty_orbital": {"eV": 6.22, "percent_on_the_guest": 25}}, "-1": {"nearest_atoms_Å": {"N": [1.97, 1.97, 2.02, 2.24], "B": [2.28]}, "guest_off_its_site_Å": 1.27, "largest_move_of_a_host_atom_Å": 0.25, "the_cell's_moment_μB": 1, "moment_on_the_guest_μB": 0.6, "highest_filled_orbital": {"eV": 3.52, "percent_on_the_guest": 29}, "lowest_empty_orbital": {"eV": 6.19, "percent_on_the_guest": 26}}, "-2": {"nearest_atoms_Å": {"N": [2.01, 2.02, 2.03, 2.22], "B": [2.31, 2.35, 2.36]}, "guest_off_its_site_Å": 1.38, "largest_move_of_a_host_atom_Å": 0.34, "the_cell's_moment_μB": 0, "highest_filled_orbital": {"eV": 3.86, "percent_on_the_guest": 32}, "lowest_empty_orbital": {"eV": 6.88, "percent_on_the_guest": 20}}}}}, "structure": {"host": {"relaxed_in": "r²SCAN+rVV10", "relaxed_by": "our DFT code", "cell": {"a": 2.501, "c": 6.529}, "sites": [["B", "2c", "1/3", "2/3", 0.25], ["N", "2d", "1/3", "2/3", 0.75]], "starting_structure": "a measured one from the Crystallography Open Database"}, "defect_in_r²SCAN+rVV10": {"supercell_vectors_Å": [[3.751, -6.497, 6.529], [-7.502, 0.0, 6.529], [-5.001, -8.662, 0.0]], "the_16_nearest_atoms_from_the_guest_by_charge_Å": {"+2": [["N", 0.0, 1.59, -0.98], ["N", 1.39, -0.8, -0.97], ["N", -1.37, -0.79, -1.0], ["N", 0.01, 0.0, 2.24], ["B", -1.28, -0.74, 2.35], ["B", 0.01, 1.49, 2.35], ["B", 1.3, -0.74, 2.35], ["B", -1.27, -2.23, -1.15], ["B", 1.3, 2.22, -1.14], ["B", -1.29, 2.23, -1.13], ["B", -2.58, 0.01, -1.14], ["B", 1.3, -2.24, -1.12], ["B", 2.59, 0.0, -1.11], ["N", -2.5, 1.45, -1.11], ["N", 0.01, -2.89, -1.12], ["N", 2.51, 1.44, -1.11]], "+1": [["N", -0.02, 1.56, -1.1], ["N", 1.37, -0.85, -1.05], ["N", -1.36, -0.82, -1.1], ["N", 0.0, -0.03, 2.27], ["B", -1.28, -0.77, 2.21], ["B", 1.28, -0.78, 2.27], ["B", 0.0, 1.45, 2.32], ["B", 1.26, 2.18, -1.27], ["B", 2.54, -0.05, -1.23], ["B", -2.55, -0.04, -1.24], ["B", -1.29, 2.2, -1.24], ["B", -1.28, -2.23, -1.24], ["B", 1.29, -2.27, -1.2], ["N", 2.49, 1.4, -1.24], ["N", -2.51, 1.42, -1.21], ["N", 0.0, -2.93, -1.2]], "0": [["N", 1.39, -0.8, -1.13], ["N", -1.38, -0.79, -1.15], ["N", 0.0, 1.61, -1.14], ["N", 0.01, 0.01, 2.28], ["B", -1.26, -0.72, 2.12], ["B", 1.27, -0.73, 2.12], ["B", 0.0, 1.47, 2.11], ["B", -1.28, -2.19, -1.34], ["B", -2.55, 0.0, -1.31], ["B", 1.29, -2.2, -1.31], ["B", 2.56, -0.01, -1.3], ["B", -1.26, 2.23, -1.3], ["B", 1.26, 2.22, -1.33], ["N", -2.5, 1.45, -1.28], ["N", 0.0, -2.88, -1.31], ["N", 2.5, 1.45, -1.31]], "-1": [["N", -1.36, -0.83, 1.15], ["N", 0.04, 1.59, 1.17], ["N", 1.38, -0.8, 1.23], ["N", 0.02, -0.02, -2.26], ["B", 1.26, -0.73, -1.79], ["B", 0.02, 1.43, -2.07], ["B", -1.24, -0.74, -2.06], ["B", -2.52, -0.04, 1.35], ["B", -1.23, 2.19, 1.36], ["B", 1.31, -2.2, 1.36], ["B", -1.26, -2.21, 1.38], ["B", 2.55, -0.04, 1.38], ["B", 1.28, 2.2, 1.41], ["N", -2.47, 1.43, 1.34], ["N", 1.27, -2.21, -1.93], ["N", 2.55, 0.0, -1.95]], "-2": [["N", -1.4, -0.8, 1.2], ["N", -0.01, 1.62, 1.19], ["N", 1.37, -0.79, 1.28], ["N", -0.01, 0.0, -2.24], ["B", 1.23, -0.71, -1.82], ["B", -0.01, 1.43, -1.86], ["B", -1.24, -0.71, -1.87], ["B", 1.28, -2.18, 1.42], ["B", -2.55, -0.02, 1.39], ["B", 2.53, -0.02, 1.42], ["B", -1.26, 2.22, 1.39], ["B", -1.29, -2.18, 1.43], ["B", 1.24, 2.21, 1.43], ["N", 1.24, -2.19, -1.92], ["N", 2.52, 0.02, -1.93], ["N", -1.26, -2.19, -1.93]]}}}, "notes": {"on all the methods": ["Charges from +2 to −4 were calculated, in a supercell of 96 atoms whose images lie 9.9 Å apart. There, at one mean-value k-point, away from Γ, VASP relaxed 65 defect structures with PBEsol, and then, with r²SCAN+rVV10, the best at each charge that the defect held. A relaxation stops, often at its first step in the second functional, once it is predicted to gain under 4 meV more in the first or 8 meV in the second (16 after its first step), and that gain is counted. One that runs out of steps may have up to 50 meV left. The size correction (after Kumagai and Oba) uses a static permittivity of 3.2 to 6.3 by axis. Of the structures in PBEsol, 36 began from random distortions, at charges of +2, +1, 0, −1 and −2. Where PBEsol left other forms near the best there, the lowest few were relaxed in r²SCAN+rVV10 too. Last, three in PBEsol began from the best structure of a nearby charge. That stage found no clearly lower state that is counted.", "Only the nearest neighbours are listed, so longer bonds may be left out.", "Every value leaves out spin–orbit coupling, which in r²SCAN+rVV10 hardly changes the host's gap. It is strong in the 5d shell of Ta, so any level or spin that involves that shell is less sure.", "The host was relaxed with its symmetry kept. On a coarser k-mesh that both codes took, VASP's gap with the supercell's PAW files differs from our DFT code's in HSE06 by −0.008 eV (−0.1%), and in DD-RSH-CAM by −0.008 eV (−0.1%).", "DD-RSH-CAM's share of exact exchange comes from the electronic permittivity in r²SCAN, and wasn't made self-consistent. Fitted to the screening in the random-phase approximation on r²SCAN's bands, its inverse range is 1.42 Å⁻¹.", "The search can still miss a lower structure. In 91 settled defects of a random sample, twelve further random starting structures at each charge that they held lowered the least energy at some Fermi level by over 0.1 eV in 11, in r²SCAN's first supercell. The median of those falls was 0.4 eV (17% of the gap), and the largest 1.9 eV. Counting unstable charges too, 27 of 424 states fell by over 0.1 eV. This record's values include no such further random structures.", "To scale any error here, 0.1 eV is 1.8% of this crystal's gap in HSE06. The tests and other runs of ours that the methods' notes cite mostly used earlier builds of the programs."], "on r²SCAN+rVV10": ["Aligned by the mean electrostatic potential, HSE06's valence-band top lies 0.55 eV below r²SCAN+rVV10's, and its conduction-band bottom 0.21 eV above r²SCAN+rVV10's, whose gap is 4.76 eV with the supercell's settings. Unless it is said below, a deep level stays put while those edges move, so its depth changes by that edge's shift.", "With r²SCAN+rVV10, VASP also relaxed the states that are stable or nearly so in a larger supercell, of 200 atoms whose images lie 12.5 Å apart, and corrected them likewise. That changed their energies by −0.07 eV at +2, −0.04 eV at +1, −0.05 eV at 0, −0.06 eV at −1 and −0.12 eV at −2. The results include those changes, while the structures and the relaxation that follows a capture are the first cell's. Any other charge takes the change of the nearest one that was repeated. Counting from the valence-band top, the first cell alone gave (+2/+1) at 1.99 eV; (+1/0) at 3.08 eV; (0/−1) at 4.45 eV; (−1/−2) at 5.29 eV.", "At a charge of +2, it has 4 N at 1.87 to 2.24 Å, where B had 3 N at 1.44 Å, and lies 1.1 Å off the site. At a charge of +1, with one unpaired electron and 75% of the atoms' spin on one Ta, it has 4 N at 1.91 to 2.27 Å, where B had 3 N at 1.44 Å, and lies 1.2 Å off the site. At a charge of 0, with two unpaired electrons and 68% of the atoms' spin on one Ta, it has 4 N at 1.96 to 2.28 Å, where B had 3 N at 1.44 Å, and lies 1.3 Å off the site. At a charge of −1, with one unpaired electron and 57% of the atoms' spin on one Ta, it has 4 N at 1.97 to 2.26 Å and 1 B at 2.30 Å, where B had 3 N at 1.44 Å, and lies 1.4 Å off the site. At a charge of −2, it has 4 N at 2.01 to 2.24 Å and 3 B at 2.31 to 2.35 Å, where B had 3 N at 1.44 Å, and lies 1.4 Å off the site.", "Of that relaxation, 0.12 eV is the correction for the cell's size, mostly for the ions' polarisation beyond it. The motion and its forces are only those within the cell. That makes the band 0.57 eV wide at half its height in the cold, and 0.58 eV at 300 K. The two states' parabolas cross 2.9 eV up, which is the classical barrier to capture without light. Any error in HSE06's gap passes into these energies. Stiff modes rule the phonons' mean energy, so the Huang–Rhys factor is a lower bound. This isn't the light of a transition within Ta's own d or f shells, which wasn't calculated. In our tests of an earlier version of this method in GaN, emission peaks were 0.15 to 0.9 eV too low, or 4 to 26% of its gap.", "Each layer's mean position in its plane was held, since in a supercell one defect can make whole layers slide, as it couldn't in a large crystal. Where Ta has a partly filled d or f shell, its levels are less sure, since r²SCAN misplaces such a shell. That near the conduction-band bottom, and at so high a charge, (−1/−2) may not lie in the gap at all, given the error of the correction for the cell's size.", "With the Fermi level at the valence-band top, the formation energy is 29.19 eV at a charge of −4. By these runs that charge is never stable, and in a larger cell the defect may not keep it.", "N₂ is taken as no richer than at 1000 K and 1 bar, and all else is at 0 K.", "The supercell's shape and volume were held, and the strain around this Ta reaches its images, so the formation energies may be too high or too low.", "The size correction reaches 2.9 eV in the first supercell, so the energy at a charge of +2 and −3 is less sure. HSE06 often makes so wide a gap too narrow, by a few tenths of an eV or, in the widest, by over 2 eV, so levels may lie further from one edge or both than is given, and one just inside the true gap may be missed. The edges' error also passes into the formation energies of charged states, and of those with a shallow or localised carrier.", "The chemical potentials rest on energies at 0 K in r²SCAN+rVV10, by our DFT code, of the elements, the host and any competing phases, each relaxed within its symmetry and searched for lower magnetic states in small cells. Those phases were picked from lists of known and predicted crystals by earlier calculations and learned potentials' estimates, so one may have been missed. Unmeasured cells that seem to be only the host with a little of the guest weren't counted.", "The formation energy depends only on the difference between the two chemical potentials, and other pairs may give the same."], "on HSE06": ["Our DFT code then relaxed the perfect cell and seven of the defect's structures in HSE06, on the same lattice but without dispersion forces. The perfect cell's atoms hardly moved. The valence-band top is the perfect cell's highest level, moved by HSE06's step from its k-point to the true top, and the gap of 5.5 eV is HSE06's by our DFT code.", "At each structure's end our DFT code searched for a lower electronic state, with the net spin free. The atoms were held in that search, so it can miss a state that is lower only once they have moved. For the states that count it found none more than 0.03 eV lower.", "With r²SCAN+rVV10, VASP also relaxed the states that are stable or nearly so in a larger supercell, of 200 atoms whose images lie 12.5 Å apart, and corrected them likewise. That changed their energies by −0.07 eV at +2, −0.04 eV at +1, −0.05 eV at 0, −0.06 eV at −1 and −0.12 eV at −2. HSE06 wasn't run in that cell, and its energies at those charges are given the same changes. Any other charge takes the change of the nearest one that was repeated.", "As the Fermi level rises through the gap, the defect's charge goes from +2 to +1, then 0, then −1, then −2. (+2/+1) lies 1.98 eV above the valence-band top and 3.54 eV below the conduction-band bottom. (+1/0) lies 3.11 eV above the valence-band top and 2.41 eV below the conduction-band bottom. (0/−1) lies 4.41 eV above the valence-band top and 1.10 eV below the conduction-band bottom. (−1/−2) lies 5.17 eV above the valence-band top and 0.34 eV below the conduction-band bottom.", "At a charge of +2, it has 4 N at 1.86 to 2.22 Å, where B had 3 N at 1.44 Å, and lies 1.1 Å off the site. At a charge of +1, with one unpaired electron and 64% of the atoms' spin on one Ta, it has 4 N at 1.90 to 2.25 Å, where B had 3 N at 1.44 Å, and lies 1.2 Å off the site. At a charge of 0, with two unpaired electrons and 54% of the atoms' spin on one Ta, it has 4 N at 1.95 to 2.24 Å, where B had 3 N at 1.44 Å, and lies 1.3 Å off the site. At a charge of −1, with one unpaired electron and 49% of the atoms' spin on one Ta, it has 4 N at 1.96 to 2.23 Å and 1 B at 2.27 Å, where B had 3 N at 1.44 Å, and lies 1.3 Å off the site. At a charge of −2, it has 4 N at 2.01 to 2.24 Å and 3 B at 2.30 to 2.35 Å, where B had 3 N at 1.44 Å, and lies 1.4 Å off the site.", "The defect's own relaxation in HSE06 gained 0.03 eV at +2, 0.04 eV at +1, 0.04 eV at 0, 0.05 eV at −1, 0.02 eV at −2, 0.04 eV at −3 and 0.14 eV at −4.", "At a charge of 0 the defect can capture a hole from the valence-band top, which frees 3.11 eV. The atoms then move, by 1.7 amu^½ Å in mass-weighted distance, and give 0.52 eV to phonons, so the emission peaks at 2.58 eV. Of that relaxation, 0.12 eV is the correction for the cell's size, mostly for the ions' polarisation beyond it. The motion and its forces are only those within the cell. By the forces that set off that motion, the phonons' mean energy is 112 meV, and so the Huang–Rhys factor is 4.6. That makes the band 0.57 eV wide at half its height in the cold, and 0.58 eV at 300 K. The two states' parabolas cross 3.2 eV up, which is the classical barrier to capture without light. Any error in HSE06's gap passes into these energies. Stiff modes rule the phonons' mean energy, so the Huang–Rhys factor is a lower bound. This isn't the light of a transition within Ta's own d or f shells, which wasn't calculated. This hybrid's light, as it's calculated here, wasn't checked against measurement.", "Each layer's mean position in its plane was held, since in a supercell one defect can make whole layers slide, as it couldn't in a large crystal. Where Ta has a partly filled d or f shell, its levels are less sure, since its starting structures and spins come from semilocal functionals, and a hybrid too can misplace such a shell.", "HSE06 often makes so wide a gap too narrow, by a few tenths of an eV or, in the widest, by over 2 eV, so levels may lie further from one edge or both than is given, and one just inside the true gap may be missed."], "on DD-RSH-CAM": ["Our DFT code then relaxed the perfect cell and nine of the defect's structures in DD-RSH-CAM, on the same lattice but without dispersion forces. The perfect cell's atoms hardly moved. The valence-band top is the perfect cell's highest level, moved by DD-RSH-CAM's step from its k-point to the true top, and the gap of 6.7 eV is DD-RSH-CAM's by our DFT code. DD-RSH-CAM's share of exact exchange falls from 100% at short range to 26% at long range, which is the inverse of the crystal's electronic permittivity, and is half way between at 0.3 Å.", "At each structure's end our DFT code searched for a lower electronic state, with the net spin free. The atoms were held in that search, so it can miss a state that is lower only once they have moved. For the states that count it found none more than 0.03 eV lower.", "With r²SCAN+rVV10, VASP also relaxed the states that are stable or nearly so in a larger supercell, of 200 atoms whose images lie 12.5 Å apart, and corrected them likewise. That changed their energies by −0.07 eV at +2, −0.04 eV at +1, −0.05 eV at 0, −0.06 eV at −1 and −0.12 eV at −2. DD-RSH-CAM wasn't run in that cell, and its energies at those charges are given the same changes. Any other charge takes the change of the nearest one that was repeated.", "As the Fermi level rises through the gap, the defect's charge goes from +2 to +1, then 0, then −1, then −2. (+2/+1) lies 2.58 eV above the valence-band top and 4.15 eV below the conduction-band bottom. (+1/0) lies 3.80 eV above the valence-band top and 2.93 eV below the conduction-band bottom. (0/−1) lies 5.22 eV above the valence-band top and 1.51 eV below the conduction-band bottom. (−1/−2) lies 5.98 eV above the valence-band top and 0.75 eV below the conduction-band bottom.", "That puts (+2/+1) 3.49 eV, (+1/0) 2.44 eV, (0/−1) 1.07 eV and (−1/−2) 0.28 eV below HSE06's conduction-band bottom.", "At a charge of +2, it has 4 N at 1.85 to 2.21 Å, where B had 3 N at 1.44 Å, and lies 1.0 Å off the site. At a charge of +1, with one unpaired electron and 67% of the atoms' spin on one Ta, it has 4 N at 1.90 to 2.23 Å, where B had 3 N at 1.44 Å, and lies 1.1 Å off the site. At a charge of 0, with two unpaired electrons and 58% of the atoms' spin on one Ta, it has 4 N at 1.95 to 2.24 Å, where B had 3 N at 1.44 Å, and lies 1.2 Å off the site. At a charge of −1, with one unpaired electron and 54% of the atoms' spin on one Ta, it has 4 N at 1.97 to 2.24 Å and 1 B at 2.28 Å, where B had 3 N at 1.44 Å, and lies 1.3 Å off the site. At a charge of −2, it has 4 N at 2.01 to 2.22 Å and 3 B at 2.31 to 2.36 Å, where B had 3 N at 1.44 Å, and lies 1.4 Å off the site.", "The defect's own relaxation in DD-RSH-CAM gained 0.07 eV at +2, 0.08 eV at +1, 0.08 eV at 0, 0.10 eV at −1, 0.06 eV at −2, 0.09 eV at −3 and 0.27 eV at −4.", "At a charge of 0 the defect can capture a hole from the valence-band top, which frees 3.80 eV. The atoms then move, by 1.6 amu^½ Å in mass-weighted distance, and give 0.52 eV to phonons, so the emission peaks at 3.28 eV. Of that relaxation, 0.13 eV is the correction for the cell's size, mostly for the ions' polarisation beyond it. The motion and its forces are only those within the cell. By the forces that set off that motion, the phonons' mean energy is 118 meV, and so the Huang–Rhys factor is 4.4. That makes the band 0.58 eV wide at half its height in the cold, and 0.59 eV at 300 K. The two states' parabolas cross 5.2 eV up, which is the classical barrier to capture without light. Any error in DD-RSH-CAM's gap passes into these energies. Stiff modes rule the phonons' mean energy, so the Huang–Rhys factor is a lower bound. This isn't the light of a transition within Ta's own d or f shells, which wasn't calculated. This hybrid's light, as it's calculated here, wasn't checked against measurement.", "Each layer's mean position in its plane was held, since in a supercell one defect can make whole layers slide, as it couldn't in a large crystal. Where Ta has a partly filled d or f shell, its levels are less sure, since its starting structures and spins come from semilocal functionals, and a hybrid too can misplace such a shell."]}, "run_times": ["HSE06 single point, with a search for lower states, in our DFT code (96 atoms): 127 s on 8 vCPUs (AMD EPYC).", "HSE06 relaxation, with a search for lower states, in our DFT code, 2 runs (96 atoms): 59 to 441 s each on 8 vCPUs (AMD EPYC).", "HSE06 band edges of the host in our DFT code (4 atoms): 4 s on 16 vCPUs (AMD EPYC).", "HSE06 relaxation, with a search for lower states, in our DFT code, 6 runs (96 atoms): 15 to 60 s each on one H200.", "DD-RSH-CAM single point, with a search for lower states, in our DFT code (96 atoms): 214 s on 8 vCPUs (AMD EPYC).", "DD-RSH-CAM relaxation, with a search for lower states, in our DFT code, 2 runs (96 atoms): 92 to 1,053 s each on 8 vCPUs (AMD EPYC).", "DD-RSH-CAM band edges of the host in our DFT code (4 atoms): 5 s on 16 vCPUs (AMD EPYC).", "DD-RSH-CAM relaxation, with a search for lower states, in our DFT code, 8 runs (96 atoms): 26 to 55 s each on one H200.", "HSE06 single point, with a search for lower states, in our DFT code (96 atoms): 24 s on one H200.", "DD-RSH-CAM single point, with a search for lower states, in our DFT code (96 atoms): 44 s on one H200.", "HSE06 single point of a reference in our DFT code, 2 runs (1 to 12 atoms): 19 to 34 s each on 8 vCPUs (AMD EPYC).", "r²SCAN+rVV10 single point, with a search for lower states, in our DFT code, 6 runs (96 atoms): 46 to 71 s each on 8 vCPUs (AMD EPYC).", "r²SCAN+rVV10 single point of a reference in our DFT code, 2 runs (1 to 12 atoms): 4 to 7 s each on 8 vCPUs (AMD EPYC).", "G₀W₀ of the host in our DFT code (4 atoms): 4 s on 32 vCPUs (AMD EPYC).", "G₀W₀ of a doped supercell in our DFT code, 2 runs (96 atoms): 36 to 37 s each on 16 vCPUs (AMD EPYC)."]}